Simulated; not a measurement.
{"formula": "Pd6Pt5Sn", "space_group": "Cmmm", "property": "Bader charges", "method": {"name": "r²SCAN, with Bader's analysis of the density", "program": "our DFT code", "known_error": "In our tests on over 100 crystals, our DFT code's and VASP's mean charges of an element differed by 0.01 e in the median, and by about 0.3 e at most, in perchlorates, where our DFT code's match a calculation with all the electrons."}, "notes": ["Sites are numbered by element in the order of the structure's list, and are given only where an element's atoms differ by 0.05 e or more.", "A Bader charge is not an oxidation state: in a salt it's usually smaller, and in an alloy it also counts how the atoms share the space.", "Our own script averages the atoms' charges, and gives any maximum of the density on a bond between two like atoms of a non-metal or metalloid to those atoms.", "Electrons between the atoms, as in an electride, count as an atom's unless the density has a maximum there.", "The values leave out spin–orbit coupling."], "structure": {"cell": {"a": 3.955, "b": 11.874, "c": 7.857}, "sites": [["Pd", "4k", 0, 0, 0.2511], ["Pd", "8n", 0, 0.3326, 0.2488], ["Pt", "2b", 0.5, 0, 0], ["Pt", "4i", 0, 0.1651, 0], ["Pt", "4j", 0, 0.1672, 0.5], ["Sn", "2c", 0.5, 0, 0.5]], "relaxed_in": "r²SCAN", "starting_structure": "a calculated one from the Alexandria database"}, "values": {"mean_charges_e": {"Pd": 0.02, "Pt": -0.24, "Sn": 1.08}, "charges_of_unlike_sites_e": {"Pd1": -0.02, "Pd2": 0.04, "Pt1": -0.16, "Pt2": -0.17, "Pt3": -0.36}, "mean_basin_volumes_Å3": {"Pd": 14.4, "Pt": 16.8, "Sn": 14.0}}, "ground_state": {"method": "r²SCAN", "program": "our DFT code", "energy_above_hull_meV_per_atom": 15, "magnetic_order": "none"}, "run_times": {"this_property": ["Our DFT code, r²SCAN single point with Bader charges (12 atoms, 540 k-points): 16 s on 16 vCPUs (AMD EPYC)."]}}